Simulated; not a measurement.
{"formula": "CsRbAuSb", "space_group": "P2_1/m", "property": "spin–orbit splittings at the band edges", "method": {"name": "r²SCAN with spin–orbit coupling", "program": "dft", "known_error": "In our tests on 11 semiconductors with no atom heavier than tellurium, r²SCAN's split-off energies were typically 5% under the measured ones (in Carrier and Wei, arXiv:cond-mat/0403409), while its gaps are usually too narrow, and its spin splittings have had only one test against measurement (Sakano et al., arXiv:1205.3005)."}, "notes": ["The bands, and so the gap, were made self-consistent with spin–orbit coupling, with no atom moved.", "The crystal has an inversion, which with time reversal keeps every level twofold, so no band's spins are split.", "Coordinates of k are in the reciprocal axes of the conventional cell.", "The remaining notes are on the crystal's structure and ground state.", "Without spin–orbit coupling, a narrow gap in r²SCAN+rVV10 of a compound of Sb, Te, Hg or Tl can be too wide as well as too narrow."], "structure": {"cell": {"a": 6.425, "b": 6.957, "c": 7.38, "beta": 110.24}, "sites": [["Cs", "2e", 0.4629, 0.25, 0.8553], ["Rb", "2e", 0.8152, 0.25, 0.5404], ["Au", "2a", 0, 0, 0], ["Sb", "2e", 0.2109, 0.25, 0.2726]], "relaxed_in": "r²SCAN+rVV10", "starting_structure": "a calculated one from the Open Quantum Materials Database"}, "values": {"r²SCAN_gap_without_the_coupling_eV": 1.19, "r²SCAN_gap_with_the_coupling_eV": 1.11, "valence_top_at": "Γ", "conduction_bottom_at": "zone-boundary point k = (0, 0, 0.5)", "valence_spin_splitting_meV": 0, "valence_spin_splitting_coefficient_α_eV_Å": 0, "conduction_spin_splitting_meV": 0, "conduction_spin_splitting_coefficient_α_eV_Å": 0}, "ground_state": {"method": "r²SCAN+rVV10", "program": "dft", "energy_above_hull_meV_per_atom": 0, "magnetic_order": "none"}, "notes_on_the_results": {"notes": ["Without the coupling, neither edge is a threefold level that lies clear of the other bands, so no split-off energy is given."]}, "run_times": {"this_property": ["r²SCAN single point, 2 runs (8 atoms): 10 s (36 k-points) and 23 s (120 k-points) on 4 vCPUs (Intel Xeon).", "r²SCAN single point with band energies (8 atoms, 36 k-points, bands at 98 k-points): 9 s on 16 vCPUs (AMD EPYC).", "r²SCAN single point with band energies (8 atoms, 36 k-points, bands at 22 k-points): 21 s on 4 vCPUs (Intel Xeon).", "r²SCAN+SOC single point with band energies (8 atoms, 36 k-points, with a search for the band edges over many further k-points): 9 s on 16 vCPUs (AMD EPYC).", "Together these used 8.4 vCPU-minutes."]}}